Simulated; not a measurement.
{"formula": "Mn6Ni16P7", "space_group": "Fm-3m", "property": "pair of antisites", "of": {"defect": "Mn and Ni on each other's sites", "charge": 0}, "method": {"name": "r²SCAN supercell, relaxed in a fixed cell", "program": "dft", "known_error": "It wasn't checked against measurement; in our tests larger cells changed it by up to 0.52 eV, and may change it by more where the two atoms aren't neighbours or leave their sites."}, "notes": ["Two nearby atoms of unlike elements, from among Mn and Ni, were exchanged in an antiferromagnetic supercell of 116 atoms that repeats every 10.9 Å, and all atoms were relaxed in the fixed cell.", "An element's sites are numbered in the order in which the structure lists them.", "The remaining notes are on the crystal's structure and ground state.", "r²SCAN can give a metal moments that are too large, or that the real one lacks, and can choose the wrong order."], "caution": "The crystal's structure or ground state is in some doubt; see the notes after the results.", "values": {"energy_to_exchange_two_nearby_atoms_eV": 1.07}, "structure": {"cell": {"a": 10.914}, "sites": [["Mn", "24e", 0.3084, 0, 0], ["Ni", "32f", 0.1169, 0.1169, 0.1169], ["Ni", "32f", 0.3353, 0.3353, 0.3353], ["P", "4a", 0, 0, 0], ["P", "24d", 0, 0.25, 0.25]], "relaxed_in": "r²SCAN", "starting_structure": "a measured one from the Crystallography Open Database"}, "ground_state": {"method": "r²SCAN", "program": "dft", "energy_above_hull_meV_per_atom": 0, "magnetic_order": "antiferromagnetic"}, "notes_on_the_results": {"notes": ["The cheapest pair is Mn–Ni1 (2.81 Å), whose exchange takes 1.07 eV.", "The mean distance to the atoms that were nearest to each site goes from 2.73 to 2.90 Å with Ni on Mn's site (1 Mn, 7 Ni and 4 P, which end at 2.54 to 3.22 Å) and from 2.37 to 2.43 Å with Mn on Ni1's site (4 P, which end at 2.32 to 2.52 Å). Those atoms are each site's nearest before the swap, and needn't be so afterwards.", "The exchanged atoms' moments: Ni +0.8 μB, against −0.2 on its own site; Mn −3.2 μB, against −3.8 on its own site. Each is counted in a sphere whose size follows the atom's shortest bond, so part of a change can come from that. It has a net moment of 1.11 μB.", "A learned potential (PET-OMat) gave DFT its first guesses, and found no other low minimum by pushing the atoms around this pair, leaving aside any in which it goes back. Also relaxed: Mn–Ni1 (2.74 Å), 0.12 eV higher; Mn–Ni2 (2.56 Å), 0.30 eV higher; another Mn–Ni2 (2.56 Å), 0.44 eV higher. Part of that comparison is only on the relaxation's coarser k-points.", "The remaining notes are on the crystal's structure and ground state.", "In its magnetic order, a distortion strains the crystal by up to 0.3% and shifts atoms by up to 0.08 Å, which is averaged out in the structure that is given."]}, "run_times": {"this_property": ["Choice of a supercell: 2 s on 16 vCPUs (AMD EPYC).", "The learned potential PET-OMat, relaxations of a supercell with an antisite pair (116 atoms, 4 defect positions): 59 s on 16 vCPUs (AMD EPYC).", "r²SCAN relaxation in a fixed cell, 6 runs (116 atoms, 16 k-points, spin-polarised): from 3.8 min (4 steps) to 7.2 min (5 steps) on 16 vCPUs (AMD EPYC), summing to 33 min.", "r²SCAN single point, 12 runs (spin-polarised): from 35 s (58 atoms, 32 k-points) to 5.0 min (116 atoms, 16 k-points) on 16 vCPUs (AMD EPYC), summing to 41 min.", "r²SCAN single point, 2 runs (116 atoms, 147 k-points, spin-polarised): 12 to 22 min each on 32 vCPUs.", "Together these used 38 vCPU-hours.", "Its runs, timed or not, include those on the perfect crystal."]}}